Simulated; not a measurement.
{"series": "NH₂ on the dangling bonds in a stack of HfO₂/SiO₂ on Si(001)", "what_changes": "the site", "about": "These values are gathered from the members' own records, and the series may have further members that aren't given here. A pair of members is compared in the methods that have both. The methods disagree on it if two put it in opposite orders, each by more than any stated margin, and it's otherwise too close to tell if one is within that margin. Signs are counted likewise. A percentage is null where the mean size is within the margin. Agreement between methods doesn't show that they're right.", "quantities": [{"quantity": "the binding energy against the free atoms or radicals, in eV, with the Fermi level at mid-gap in Si", "methods_and_checks": ["Plane-wave PAW DFT, with waves that fade out about a cutoff of 510 eV and end at 561, the one k-point (¼, ¼, ¼) and 0.01 eV of Gaussian smearing. The meta-GGA r²SCAN and the screened hybrid HSE06 each relaxed all the atoms, at a fixed lattice. The learned potential PET-MAD proposed the forms. Each defect is in its lowest held charge, and a group such as OH is whole unless a note says otherwise. A layer's band edges are calculated apart, in the same functional on a k-mesh, and lined up by the potential at its inner atoms. They are the bulk material's, and lack a thin layer's confinement, though a monolayer's are those of the lone sheet. A crystal's have r²SCAN's shift from spin–orbit coupling, which nothing else has, and a glass's lie in the tails of its bands. Against 10 measured activation energies of H₂'s reaction with dangling bonds and of the H's loss, with zero-point terms, HSE06 was 0.35 eV off on average (16% of their size). That missed our marks, but beat predicting no change between like cases. The others' mean misses were: HISS 0.36 eV (17%), r²SCAN 0.39 eV (18%). At the Si and Ge of a channel, its barriers counted from H₂ in the gas were on average 0.33 eV too low (21%), and its energies to free an H atom 0.48 eV too high (18%). Some of the measured barriers count from H₂ dissolved in the oxide, which could move that first error by 0.1 eV (6%) either way. Those are all in Si, SiGe, SiC or SiO₂, and no other material's, passivant's or step's energy was checked. r²SCAN's anharmonic X–H stretches were on average 2.6% from 12 measured ones, some of them on free surfaces. That failed our check, as it did no better between like cases than predicting no change. Against 10 measured levels of dangling bonds at Si and SiC under SiO₂, HSE06 was 0.58 eV off on average (28% of the gap). That failed our check, as it did no better between like cases than predicting no change. On Si its +1/0 levels were on average 0.31 eV too low (28%), and its 0/−1 levels 0.13 eV too high (12%). On SiC those of a C adatom over a second-layer C, which may not be the measured centre, were 2.01 eV too high (62%). Against 46 measured levels of main-group defects in bulk crystals, placed in the middle of such stacks' channels, HSE06 gave a value for 43, and was 0.13 eV off on average (7% of the gap). That missed our marks, but beat predicting no change between like cases. Against 24 measured levels of transition metals placed likewise, HSE06 was 0.18 eV off on average (13% of the gap). That passed our check. Against 9 measured levels in insulators, which are less surely assigned, HSE06 gave a value for 7, and was 0.54 eV off on average (8% of the insulator's calculated gap), mostly too low. That missed our marks, but beat predicting no change between like cases. Against 36 measured valence offsets at insulators, HSE06 was 0.73 eV off on average (36% of their size), mostly too low. That missed our marks, but beat predicting no change between like cases. HSE06's isotropic hyperfine couplings were a median of 22% from 9 measured ones. That missed our marks, but beat predicting no change between like cases. For HfO₂/SiO₂ on Si(001), the HSE06 barrier for holes from Si into amorphous SiO₂, as a mean over its interfaces, is 0.61 eV (14%) under the median of 4 laboratories' measurements. For HfO₂/SiO₂ on Si(001), the HSE06 barrier for holes from amorphous HfO₂ into amorphous SiO₂, as a mean over its interfaces, is 0.54 eV (53%) under the median of 2 laboratories' measurements. For HfO₂/SiO₂ on Si(001), the HSE06 barrier for electrons from the valence edge of Si into amorphous SiO₂, as a mean over its interfaces, is 0.63 eV (15%) under the median of 2 laboratories' measurements. "], "members": [{"member": "a dangling bond on Si, backed by two Si and one O, at H102, 0.6 Å into the Si from interface 1, the upper (001) face of Si under SiO₂", "note": "The stack was built round an H atom at this site, so a larger passivant may have less room than one that was there as the insulator grew.", "HSE06": 3.9, "HISS": 4.0, "r²SCAN": 3.97}, {"member": "a dangling bond on Si, backed by two Si and one O, at H114, 0.5 Å into the Si from interface 4, the lower (001) face of Si under SiO₂", "note": "The stack was built round an H atom at this site, so a larger passivant may have less room than one that was there as the insulator grew.", "HSE06": 4.27, "HISS": 4.37, "r²SCAN": 4.29}], "agreement": {"margin": 0.05, "all methods": {"on_each_member's_sign": {"agree": 2, "disagree": 0}, "on_each_pair's_order": {"agree": 1, "disagree": 0}}, "HISS against HSE06": {"on_each_member's_sign": {"agree": 2, "disagree": 0}, "on_each_pair's_order": {"agree": 1, "disagree": 0}, "mean_difference": 0.1, "mean_absolute_difference_as_percent_of_the_mean_size": 2.4, "mean_absolute_difference_in_changes_between_members_as_percent_of_their_mean_size": 0.0}, "r²SCAN against HSE06": {"on_each_member's_sign": {"agree": 2, "disagree": 0}, "on_each_pair's_order": {"agree": 1, "disagree": 0}, "mean_difference": 0.045, "mean_absolute_difference_as_percent_of_the_mean_size": 1.1, "mean_absolute_difference_in_changes_between_members_as_percent_of_their_mean_size": 13.5}}}, {"quantity": "the energy that passivation takes up, in eV, with atoms exchanged with their elements and the Fermi level at mid-gap in Si", "methods_and_checks": ["Plane-wave PAW DFT, with waves that fade out about a cutoff of 510 eV and end at 561, the one k-point (¼, ¼, ¼) and 0.01 eV of Gaussian smearing. The meta-GGA r²SCAN and the screened hybrid HSE06 each relaxed all the atoms, at a fixed lattice. The learned potential PET-MAD proposed the forms. Each defect is in its lowest held charge, and a group such as OH is whole unless a note says otherwise. A layer's band edges are calculated apart, in the same functional on a k-mesh, and lined up by the potential at its inner atoms. They are the bulk material's, and lack a thin layer's confinement, though a monolayer's are those of the lone sheet. A crystal's have r²SCAN's shift from spin–orbit coupling, which nothing else has, and a glass's lie in the tails of its bands. Against 10 measured activation energies of H₂'s reaction with dangling bonds and of the H's loss, with zero-point terms, HSE06 was 0.35 eV off on average (16% of their size). That missed our marks, but beat predicting no change between like cases. The others' mean misses were: HISS 0.36 eV (17%), r²SCAN 0.39 eV (18%). At the Si and Ge of a channel, its barriers counted from H₂ in the gas were on average 0.33 eV too low (21%), and its energies to free an H atom 0.48 eV too high (18%). Some of the measured barriers count from H₂ dissolved in the oxide, which could move that first error by 0.1 eV (6%) either way. Those are all in Si, SiGe, SiC or SiO₂, and no other material's, passivant's or step's energy was checked. r²SCAN's anharmonic X–H stretches were on average 2.6% from 12 measured ones, some of them on free surfaces. That failed our check, as it did no better between like cases than predicting no change. Against 10 measured levels of dangling bonds at Si and SiC under SiO₂, HSE06 was 0.58 eV off on average (28% of the gap). That failed our check, as it did no better between like cases than predicting no change. On Si its +1/0 levels were on average 0.31 eV too low (28%), and its 0/−1 levels 0.13 eV too high (12%). On SiC those of a C adatom over a second-layer C, which may not be the measured centre, were 2.01 eV too high (62%). Against 46 measured levels of main-group defects in bulk crystals, placed in the middle of such stacks' channels, HSE06 gave a value for 43, and was 0.13 eV off on average (7% of the gap). That missed our marks, but beat predicting no change between like cases. Against 24 measured levels of transition metals placed likewise, HSE06 was 0.18 eV off on average (13% of the gap). That passed our check. Against 9 measured levels in insulators, which are less surely assigned, HSE06 gave a value for 7, and was 0.54 eV off on average (8% of the insulator's calculated gap), mostly too low. That missed our marks, but beat predicting no change between like cases. Against 36 measured valence offsets at insulators, HSE06 was 0.73 eV off on average (36% of their size), mostly too low. That missed our marks, but beat predicting no change between like cases. HSE06's isotropic hyperfine couplings were a median of 22% from 9 measured ones. That missed our marks, but beat predicting no change between like cases. For HfO₂/SiO₂ on Si(001), the HSE06 barrier for holes from Si into amorphous SiO₂, as a mean over its interfaces, is 0.61 eV (14%) under the median of 4 laboratories' measurements. For HfO₂/SiO₂ on Si(001), the HSE06 barrier for holes from amorphous HfO₂ into amorphous SiO₂, as a mean over its interfaces, is 0.54 eV (53%) under the median of 2 laboratories' measurements. For HfO₂/SiO₂ on Si(001), the HSE06 barrier for electrons from the valence edge of Si into amorphous SiO₂, as a mean over its interfaces, is 0.63 eV (15%) under the median of 2 laboratories' measurements. "], "members": [{"member": "a dangling bond on Si, backed by two Si and one O, at H102, 0.6 Å into the Si from interface 1, the upper (001) face of Si under SiO₂", "note": "The stack was built round an H atom at this site, so a larger passivant may have less room than one that was there as the insulator grew.", "HSE06": -2.42, "HISS": -2.65, "r²SCAN": -2.49}, {"member": "a dangling bond on Si, backed by two Si and one O, at H114, 0.5 Å into the Si from interface 4, the lower (001) face of Si under SiO₂", "note": "The stack was built round an H atom at this site, so a larger passivant may have less room than one that was there as the insulator grew.", "HSE06": -2.79, "HISS": -3.02, "r²SCAN": -2.81}], "agreement": {"margin": 0.05, "all methods": {"on_each_member's_sign": {"agree": 2, "disagree": 0}, "on_each_pair's_order": {"agree": 1, "disagree": 0}}, "HISS against HSE06": {"on_each_member's_sign": {"agree": 2, "disagree": 0}, "on_each_pair's_order": {"agree": 1, "disagree": 0}, "mean_difference": -0.23, "mean_absolute_difference_as_percent_of_the_mean_size": 8.8, "mean_absolute_difference_in_changes_between_members_as_percent_of_their_mean_size": 0.0}, "r²SCAN against HSE06": {"on_each_member's_sign": {"agree": 2, "disagree": 0}, "on_each_pair's_order": {"agree": 1, "disagree": 0}, "mean_difference": -0.045, "mean_absolute_difference_as_percent_of_the_mean_size": 1.7, "mean_absolute_difference_in_changes_between_members_as_percent_of_their_mean_size": 13.5}}}]}